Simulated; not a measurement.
{"material": "amorphous SiO₂/largely crystalline HfO₂ with an oxide layer of 75% Dy and 25% Gd", "family": "dipole layers between amorphous silica and largely crystalline hafnia", "design": {"dopant": "Gd", "codopant": "Dy", "share": 75}, "added_cations_1e14_per_cm2": {"Dy": 5.44, "Gd": 1.81}, "method": "Learned potentials made this structure. NEP89 quenched the two films, and PET-MAD relaxed them, and then, with every mass set to 25 u, melted the middle of the stack at 5000 K, held it at 3200 K for 4.5 ps, cooled it to 1400 K in 9 ps and then to 100 K, and relaxed it. r²SCAN in VASP at 420 eV (PAW, Γ point, dipole correction) then relaxed it for up to 12 steps, towards 0.12 eV/Å. Atoms tagged 0 stayed where the potentials put them, and those tagged 2 moved as one body. A threshold shift is the vacuum step of a blank, which is the same stack with a layer of HfO₂, less this stack's. The learned potential is poor for open 4f shells, so it melted Y in place of Dy, and only the DFT relaxation tells the two apart. There Dy is trivalent, with its 4f electrons held in the core, so their levels are left out of the gap. The learned potential is poor for open 4f shells, so it melted Y in place of Gd, and only the DFT relaxation tells the two apart. There Gd is trivalent, with its 4f electrons held in the core, so their levels are left out of the gap. Our DFT code has no PAW file of Eu, Gd or Yb with 4f in the core, so VASP calculated these cells. The undoped ones are our DFT code's.", "check_against_measurements": "This method missed its check: for six elements, differences between mean shifts were 0.32 V off, where 0.25 was allowed and predicting no change gives 0.44. That supports a large change's direction, and not its size. The other quantities are unchecked. Measured with Dy alone, in other stacks: about −0.25 V from a 1 nm cap, of which an unknown share reached the interface (Van Elshocht et al., Journal of Vacuum Science and Technology B 27, 209, 2009). Measured with Gd alone, in other stacks: about −0.35 V from a cap of unknown dose, though +0.11 V without the gate's silicon overlayer (Caraveo-Frescas et al., Applied Physics Letters, 2012).", "limits": "There is no silicon channel, gate metal or fixed charge, and the layer was put at the interface by hand. The potentials have no explicit long-range electrostatics. PET-MAD's energies favour large dipoles more than r²SCAN's do, so it probably exaggerates differences between layers. The slab's free faces can set its gap. The melt's height is fixed by an assumed volume for each oxide, which the added thickness mostly repeats.", "note": "This is one small glass. Its step scatters from glass to glass by 0.6 to 1.2 V, depending on the layer, so only the mean of many is a prediction. A state's shares are of its weight inside VASP's PAW spheres, and another division would give other shares.", "caution": "Some of these results are doubtful; see the notes after them.", "zero_of_the_shifts": "The blank only adds HfO₂ to HfO₂, which should shift nothing, yet its vacuum step lies 0.26 ± 0.05 V from that of the stack with no layer, for an unknown cause. So the zero of these shifts is unsure by about that much, and those from the blank were mostly more negative than the measured ones.", "threshold_shift_of_all_cells_V": {"mean": -0.451, "standard_error": 0.075, "cells": 128, "mean_from_the_stack_with_no_layer": -0.186}, "r2SCAN": {"vacuum_step_hafnia_less_silica_eV": -3.235, "slab_gap_eV": 2.957, "highest_filled_state_shares": {"O": 0.92, "Si": 0.0, "Hf": 0.0, "Dy": 0.04, "Gd": 0.04}, "lowest_empty_state_shares": {"O": 0.15, "Si": 0.0, "Hf": 0.85, "Dy": 0.0, "Gd": 0.0}, "threshold_shift_V": 1.617, "largest_force_left_eV_per_angstrom": 0.25, "dopants": {"Dy": {"effective_coordination_number": 4.76, "oxygen_bond_angstrom": 2.229, "share_of_its_oxygens_on_Si": 0.54, "share_of_its_oxygens_on_Hf": 0.42}, "Gd": {"effective_coordination_number": 4.68, "oxygen_bond_angstrom": 2.248, "share_of_its_oxygens_on_Si": 0.5, "share_of_its_oxygens_on_Hf": 0.25}}, "Si_O_Si_bridges": 40, "oxygens_on_one_Si": 16, "O_O_bonds": 0}, "structure_from_the_learned_potentials": {"cell_angstrom": [10.5, 10.5, 29.0], "elements": "O O O O Si O Si O O O O O Si O O Si Si Si O Si Si O O O Si O Si O O Si O O O Si O O O O O Si Si O O Si O O O O O Si Si O O O O O O Si Si O Si O O O Si Si O O Si O O Si O O Hf Hf O O O O O O O O O Hf Hf O Hf O Hf Hf Hf Hf O O Hf O Hf O O O O O O O O Hf Hf O Hf Hf Hf O O O Hf O O O O O O Hf O Hf O O O O O O Hf Hf O O O Hf O O O O Hf Hf O O Dy O Dy Gd O O O Dy Dy Dy Gd O O Dy O O O O", "tags": "10110000110111101011100100001110110111110001000101110100000011100101001011211212112221121211122221221211121222221122222121121111121221211112221211111111111111111111", "positions_angstrom": [[5.432, 6.189, 9.89], [8.443, 6.073, 7.681], [8.85, 9.371, 16.529], [7.211, 9.944, 13.604], [9.724, 2.888, 8.162], [2.887, 0.908, 7.867], [4.263, 3.494, 6.835], [10.034, 6.24, 5.671], [3.959, 8.579, 9.701], [0.68, 9.279, 10.025], [4.219, 4.968, 6.168], [9.067, 6.405, 10.263], [3.446, 1.807, 9.134], [7.665, 8.165, 11.745], [1.436, 6.394, 12.795], [7.697, 0.242, 5.692], [2.2, 2.661, 11.814], [8.454, 5.959, 6.048], [5.416, 3.801, 11.231], [2.715, 5.642, 12.121], [5.816, 4.837, 16.511], [3.634, 6.554, 8.03], [2.22, 6.694, 5.865], [3.303, 2.218, 12.943], [1.938, 1.7, 6.78], [7.77, 4.581, 5.458], [6.352, 8.117, 5.952], [4.83, 7.526, 5.808], [7.414, 4.509, 9.501], [7.314, 0.996, 12.984], [7.114, 5.607, 11.841], [3.028, 2.708, 6.079], [8.902, 8.828, 8.847], [8.753, 5.344, 9.076], [8.655, 2.882, 6.975], [9.468, 1.88, 9.411], [4.351, 5.622, 16.417], [3.864, 5.547, 13.254], [2.283, 2.01, 10.284], [6.266, 4.962, 10.58], [7.491, 9.409, 8.335], [9.236, 10.458, 5.249], [0.541, 7.594, 7.766], [5.758, 0.135, 10.639], [6.641, 9.567, 5.22], [3.904, 3.24, 8.427], [10.012, 4.357, 8.797], [6.661, 9.88, 9.592], [6.643, 8.289, 7.535], [4.076, 7.005, 9.53], [8.322, 6.672, 11.687], [3.126, 8.809, 13.546], [7.672, 0.173, 7.326], [1.974, 9.159, 16.463], [0.144, 10.117, 7.533], [0.609, 8.67, 5.365], [5.844, 3.1, 6.664], [0.024, 8.908, 8.614], [0.727, 7.261, 6.166], [7.322, 1.73, 5.14], [0.132, 6.212, 13.821], [6.744, 1.123, 11.473], [3.02, 6.58, 10.804], [1.306, 0.767, 5.608], [0.179, 10.134, 5.903], [6.492, 8.737, 12.712], [0.671, 2.4, 7.581], [9.343, 6.484, 12.882], [3.73, 6.478, 6.432], [7.495, 7.1, 5.406], [4.592, 0.982, 9.935], [7.357, 3.101, 6.046], [10.001, 7.323, 18.264], [2.81, 3.421, 18.525], [7.512, 7.197, 23.432], [1.136, 3.823, 19.718], [9.012, 2.05, 16.246], [8.659, 1.948, 23.86], [7.055, 5.662, 17.11], [8.986, 3.699, 22.047], [2.301, 8.766, 19.679], [5.137, 9.056, 20.256], [3.409, 5.444, 23.857], [1.012, 3.695, 21.854], [0.973, 8.947, 23.812], [1.302, 0.048, 19.742], [9.41, 1.948, 18.106], [8.661, 8.946, 23.86], [6.394, 3.841, 19.74], [6.26, 3.7, 21.847], [3.353, 8.768, 17.825], [4.117, 1.913, 17.832], [1.045, 7.137, 19.629], [7.512, 3.697, 23.433], [3.415, 8.951, 23.856], [6.219, 8.949, 23.801], [4.851, 8.95, 22.327], [10.296, 5.396, 20.164], [10.103, 8.948, 22.338], [3.414, 1.948, 23.856], [0.037, 4.756, 14.493], [3.731, 3.697, 22.039], [7.452, 5.634, 19.815], [0.567, 0.491, 14.79], [10.342, 9.021, 20.215], [3.735, 7.198, 22.047], [5.332, 3.822, 17.873], [4.851, 1.949, 22.326], [7.515, 0.196, 23.433], [0.97, 1.949, 23.815], [10.102, 1.948, 22.339], [2.264, 3.696, 23.437], [6.362, 0.106, 19.698], [6.058, 4.09, 15.158], [8.984, 7.201, 22.042], [6.214, 5.448, 23.804], [2.264, 7.197, 23.437], [6.261, 7.196, 21.845], [1.014, 7.2, 21.853], [4.94, 5.344, 20.141], [3.734, 0.2, 22.04], [2.286, 5.513, 19.965], [4.682, 8.996, 16.252], [2.269, 0.197, 23.438], [2.996, 0.428, 18.601], [6.14, 7.195, 19.756], [0.305, 1.925, 20.09], [0.009, 3.707, 18.068], [8.26, 0.514, 19.178], [0.967, 5.452, 23.805], [2.274, 6.917, 17.896], [8.657, 5.45, 23.856], [4.848, 5.447, 22.329], [3.638, 5.47, 18.426], [6.218, 1.95, 23.8], [0.138, 0.136, 18.095], [8.013, 3.224, 18.85], [0.17, 9.278, 15.698], [4.696, 7.252, 18.434], [8.987, 0.197, 22.047], [1.013, 0.196, 21.857], [6.262, 0.197, 21.847], [9.113, 9.173, 18.476], [10.098, 5.451, 22.332], [2.431, 4.219, 11.494], [0.202, 7.528, 14.791], [4.109, 7.318, 14.724], [6.311, 1.702, 14.024], [5.077, 3.55, 13.32], [2.639, 0.324, 14.09], [5.911, 7.713, 13.753], [5.774, 0.65, 17.858], [0.688, 2.526, 12.363], [10.06, 2.571, 14.375], [6.011, 0.138, 15.74], [8.924, 5.335, 18.198], [2.526, 8.847, 11.342], [5.333, 9.54, 11.814], [1.684, 0.112, 12.149], [10.365, 0.879, 11.071], [5.347, 1.976, 20.076], [8.856, 1.426, 12.899], [7.308, 8.654, 19.084], [4.08, 1.399, 15.945]]}, "structure_after_r2SCAN": {"cell_angstrom": [10.5, 10.5, 29.0], "elements": "O O O O Si O Si O O O O O Si O O Si Si Si O Si Si O O O Si O Si O O Si O O O Si O O O O O Si Si O O Si O O O O O Si Si O O O O O O Si Si O Si O O O Si Si O O Si O O Si O O Hf Hf O O O O O O O O O Hf Hf O Hf O Hf Hf Hf Hf O O Hf O Hf O O O O O O O O Hf Hf O Hf Hf Hf O O O Hf O O O O O O Hf O Hf O O O O O O Hf Hf O O O Hf O O O O Hf Hf O O Dy O Dy Gd O O O Dy Dy Dy Gd O O Dy O O O O", "tags": "10110000110111101011100100001110110111110001000101110100000011100101001011211212112221121211122221221211121222221122222121121111121221211112221211111111111111111111", "positions_angstrom": [[5.486, 6.279, 9.844], [8.443, 6.073, 7.681], [8.899, 9.853, 16.337], [7.197, 10.193, 13.488], [9.724, 2.888, 8.162], [2.887, 0.908, 7.867], [4.263, 3.494, 6.835], [10.034, 6.24, 5.671], [4.105, 8.681, 9.568], [0.679, 9.32, 10.021], [4.219, 4.968, 6.168], [9.062, 6.429, 10.274], [3.4, 1.844, 9.113], [7.677, 8.286, 11.709], [1.346, 6.577, 12.622], [7.697, 0.242, 5.692], [2.164, 2.829, 11.724], [8.454, 5.959, 6.048], [5.374, 3.904, 11.213], [2.663, 5.838, 12.012], [5.974, 5.297, 16.291], [3.634, 6.554, 8.03], [2.22, 6.694, 5.865], [3.237, 2.444, 12.905], [1.938, 1.7, 6.78], [7.77, 4.581, 5.458], [6.352, 8.117, 5.952], [4.83, 7.526, 5.808], [7.425, 4.525, 9.521], [7.293, 1.22, 12.789], [7.082, 5.704, 11.826], [3.028, 2.708, 6.079], [8.9, 8.834, 8.869], [8.764, 5.357, 9.077], [8.655, 2.882, 6.975], [9.447, 1.885, 9.399], [4.503, 6.091, 16.263], [3.774, 5.785, 13.202], [2.231, 2.181, 10.201], [6.265, 5.033, 10.554], [7.491, 9.409, 8.335], [9.236, 10.458, 5.249], [0.541, 7.594, 7.766], [5.713, 0.182, 10.561], [6.641, 9.567, 5.22], [3.904, 3.24, 8.427], [10.012, 4.357, 8.797], [6.647, 9.913, 9.567], [6.643, 8.289, 7.535], [4.146, 7.1, 9.459], [8.291, 6.765, 11.666], [3.037, 8.967, 13.392], [7.672, 0.173, 7.326], [1.944, 9.702, 16.253], [0.144, 10.117, 7.533], [0.609, 8.67, 5.365], [5.844, 3.1, 6.664], [0.024, 8.908, 8.614], [0.727, 7.261, 6.166], [7.322, 1.73, 5.14], [0.134, 6.388, 13.728], [6.681, 1.246, 11.313], [3.064, 6.763, 10.725], [1.306, 0.767, 5.608], [0.179, 10.134, 5.903], [6.527, 8.9, 12.676], [0.671, 2.4, 7.581], [9.258, 6.614, 12.914], [3.73, 6.478, 6.432], [7.495, 7.1, 5.406], [4.45, 0.959, 9.974], [7.357, 3.101, 6.046], [10.155, 7.982, 18.002], [2.956, 4.059, 18.31], [7.697, 7.844, 23.18], [1.274, 4.457, 19.458], [9.033, 2.474, 16.103], [8.844, 2.595, 23.607], [7.231, 6.139, 16.803], [9.171, 4.346, 21.794], [2.414, 9.394, 19.406], [5.272, 9.684, 20.039], [3.594, 6.091, 23.605], [1.197, 4.342, 21.602], [1.158, 9.594, 23.56], [1.425, 0.682, 19.491], [9.53, 2.57, 17.915], [8.846, 9.593, 23.608], [6.56, 4.483, 19.5], [6.445, 4.347, 21.595], [3.406, 9.377, 17.535], [4.245, 2.526, 17.609], [1.183, 7.762, 19.374], [7.697, 4.345, 23.181], [3.6, 9.598, 23.604], [6.404, 9.596, 23.549], [5.036, 9.597, 22.074], [10.443, 6.043, 19.919], [10.288, 9.595, 22.085], [3.599, 2.595, 23.603], [0.132, 4.932, 14.412], [3.916, 4.345, 21.786], [7.567, 6.301, 19.5], [0.467, 0.685, 14.503], [10.483, 9.645, 19.984], [3.92, 7.845, 21.794], [5.519, 4.344, 17.694], [5.036, 2.597, 22.074], [7.7, 0.844, 23.181], [1.155, 2.596, 23.562], [10.288, 2.596, 22.086], [2.45, 4.343, 23.184], [6.489, 0.731, 19.47], [6.114, 4.438, 14.992], [9.169, 7.848, 21.789], [6.399, 6.096, 23.552], [2.45, 7.845, 23.185], [6.446, 7.843, 21.593], [1.198, 7.848, 21.6], [5.088, 5.997, 19.897], [3.919, 0.848, 21.787], [2.416, 6.155, 19.715], [4.609, 9.59, 15.914], [2.454, 0.844, 23.186], [3.063, 1.056, 18.326], [6.247, 7.846, 19.503], [0.453, 2.57, 19.871], [0.142, 4.321, 17.829], [8.363, 1.15, 18.951], [1.152, 6.099, 23.553], [2.41, 7.509, 17.64], [8.842, 6.098, 23.604], [5.033, 6.094, 22.076], [3.778, 6.089, 18.21], [6.404, 2.598, 23.548], [0.223, 0.774, 17.906], [8.185, 3.87, 18.672], [0.149, 9.517, 15.471], [4.818, 7.906, 18.161], [9.172, 0.845, 21.795], [1.198, 0.844, 21.605], [6.447, 0.844, 21.595], [9.236, 9.819, 18.27], [10.284, 6.098, 22.08], [2.425, 4.392, 11.418], [0.23, 7.698, 14.72], [4.094, 7.575, 14.545], [6.338, 2.0, 13.824], [4.972, 3.784, 13.286], [2.65, 0.511, 14.017], [5.969, 7.895, 13.747], [5.818, 1.173, 17.66], [0.633, 2.725, 12.22], [10.031, 2.805, 14.158], [6.066, 0.614, 15.557], [9.07, 5.965, 17.912], [2.621, 9.082, 11.167], [5.322, 9.636, 11.793], [1.81, 0.392, 12.0], [10.374, 0.974, 11.033], [5.505, 2.605, 19.87], [8.833, 1.628, 12.713], [7.446, 9.294, 18.902], [4.196, 2.033, 15.754]]}, "notes_on_the_results": {"known_limit": "Where our DFT code holds a lanthanide's 4f shell in the core, it uses pslibrary's PAW files with an added f projector. That projector was set by agreement with VASP, so a repeat in VASP isn't wholly independent. "}, "run_times": ["melt and quench of 2 cells with the learned potential PET-MAD, 64 runs (164 atoms): 3,601 to 6,739 s each on 4 vCPUs (AMD EPYC).", "r²SCAN relaxation in VASP, 128 runs (164 atoms): 1,107 to 6,938 s each on 16 vCPUs (AMD EPYC, Intel Xeon).", "HSE06 single point in VASP, 4 runs (164 atoms): 1,391 to 2,169 s each on 16 vCPUs (AMD EPYC, Intel Xeon)."]}